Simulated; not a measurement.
{"formula": "InP", "space_group": "P6_3mc", "property": "band gap", "method": {"name": "HSE06, without phonons or spin–orbit coupling, but for the values that name the coupling", "program": "dft", "known_error": "In our tests on 150 semiconductors to which it gave 1 to 4 eV, HSE06 missed the measured gap by 0.3 eV on average, and was up to about 1 eV too narrow in ionic ones."}, "values": {"band_gap_eV": 1.48, "gap_type": "direct", "valence_top_at": "Γ", "conduction_bottom_at": "Γ", "least_direct_gap_eV": 1.48, "band_gap_with_spin_orbit_eV": 1.46}, "measured": ["Measured on InP (P63mc): band gap 1.42 eV (nanostructure, 300 K, photoluminescence)."], "structure": {"cell": {"a": 4.154, "c": 6.821}, "sites": [["In", "2b", "1/3", "2/3", 0], ["P", "2b", "1/3", "2/3", 0.3744]], "relaxed_in": "r²SCAN+rVV10", "starting_structure": "a calculated one from the Open Quantum Materials Database"}, "ground_state": {"method": "r²SCAN+rVV10", "program": "dft", "energy_above_hull_meV_per_atom": 0, "band_gap_eV": 1.13, "magnetic_order": "none"}, "notes_on_the_results": {"notes": ["The gap with spin–orbit coupling is HSE06's, less the 0.02 eV that the coupling takes from the gap in r²SCAN on this structure."]}, "run_times": {"this_property": ["HSE06 single point (4 atoms, 196 k-points): 10 s on 16 vCPUs (AMD EPYC).", "r²SCAN single point, 2 runs (4 atoms): 6 s (144 k-points) and 6 s (486 k-points) on 4 vCPUs (Intel Xeon).", "r²SCAN single point with band energies, 2 runs (4 atoms, 144 k-points): 4 s (bands at 3 k-points) and 6 s (bands at 64 k-points) on 4 vCPUs.", "r²SCAN+SOC single point with band energies (4 atoms, 144 k-points, with a search for the band edges): 12 s on 16 vCPUs (AMD EPYC).", "Together these used 7.3 vCPU-minutes.", "Of these, the runs added for a study of the band edges with spin–orbit coupling used 4.7 vCPU-minutes."]}}